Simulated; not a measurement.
{"material": "amorphous Si₇₁Al₂₉ oxynitride with 5% N", "family": "silicate glasses and oxynitrides", "design": {"base": "Si", "second": "Al", "second_percent": 29, "third": null, "third_percent": 0, "fourth": null, "fourth_percent": 0, "nitrogen": 5}, "nominal_atomic_percent": {"Al": 10.32, "N": 3.22, "O": 61.19, "Si": 25.27}, "method": "One cell of this glass, which learned potentials quenched from the melt and DFT then relaxed. One cell's values scatter about the glass's. Springs kept the hot anions from pairing. So fast a quench leaves more disorder than a real glass has, and the composition may really crystallise or unmix. VASP then calculated the cells in r²SCAN+rVV10 at one k-point, without spin. A cell counts as relaxed if no force is over 0.15 eV/Å. A learned potential proposes how the ions follow a strain or a field, and directions in which it slides are pinned. That can leave one cell's modulus a fifth too high. The moduli are Voigt's averages, an upper bound. Neighbours are counted within 1.32 times the cation's usual distance to its three nearest anions, and their means are over the cations. The mean bond length averages each kind of bond's median. The formation energy is from the elements' crystals and molecules, whose runs had their own cutoff and k-meshes, with no correction. The electrons' responses are plain r²SCAN's. The spectrum is of independent electrons on a finer mesh, with the empty bands raised by HSE06's shift. Tauc's line is fitted where α is 30,000 to 200,000 per cm, and no gap is given where it ends well below the cells' lowest transitions. The index is at 633 nm, from ε∞ in a finite field, with that spectrum's dispersion.", "check_against_measurements": {"summary": "Against measurements on dense films and bulk glasses of oxides and oxynitrides, this method's mean error, and its root-mean-square error in a change, were: density 1% low and 5% (45 cases); Young's modulus 18% low and 21% (29 cases); index 1% high and 3% (34 cases); dielectric constant κ 3% low and 37% (76 cases); Tauc gap 13% low and 23% (31 cases, and 1 with no value). Over amorphous materials of all sorts, they were 1% high and 2% for 50 bond lengths, and 1% high and 13% for 53 coordination numbers. No formation energy or thermal conductivity was compared.", "properties": {"density": {"bar": "met", "least_change_taken_as_resolved": "12%"}, "Young's modulus": {"bar": "missed, with an error in a change of 21% (23% among films), against a bar of 11% and 64% for predicting no change", "least_change_taken_as_resolved": "26%"}, "refractive index": {"bar": "missed, with an error in a change of 4.1% among films, against a bar of 3.5% and 19% for predicting no change", "least_change_taken_as_resolved": "7%"}, "dielectric constant κ": {"bar": "missed, with an error in a change of 37% (45% among films), against a bar of 15% and 90% for predicting no change", "least_change_taken_as_resolved": "57%"}, "Tauc gap": {"bar": "missed, with an error in a change of 23%, against a bar of 9% and 39% for predicting no change", "least_change_taken_as_resolved": "26%"}, "mean bond length": {"bar": "missed, with an error in a change of 2.7% among films, against a bar of 2% and 22% for predicting no change", "least_change_taken_as_resolved": "4%"}, "mean coordination number": {"bar": "missed, with an error in a change of 13% (15% among films), against a bar of 10% and 69% for predicting no change", "least_change_taken_as_resolved": "17%"}}}, "atoms_in_the_cell": {"Al": 9, "N": 3, "O": 59, "Si": 25}, "density_g_per_cm3": 2.484, "youngs_modulus_gpa": 95.787, "mean_coordination": 4.0, "mean_bond_length_angstrom": 1.66, "formation_energy_ev_per_atom": -2.91, "static_dielectric_constant": 4.816, "refractive_index": 1.543, "tauc_gap_ev": 6.698, "bulk_modulus_gpa": 61.774, "shear_modulus_gpa": 38.575, "electronic_dielectric_constant": 2.352, "hse06_gap_between_levels_at_gamma_ev": 5.93, "failures": [], "structure_from_the_learned_potential": {"cubic_cell_side_angstrom": 10.905, "positions_angstrom": {"Al": [[9.303, 2.187, 10.306], [1.882, 6.771, 9.364], [4.293, 5.946, 3.974], [5.768, 1.414, 5.083], [2.872, 7.756, 0.75], [6.173, 3.608, 0.332], [7.181, 5.777, 4.158], [10.69, 3.074, 7.731], [6.603, 6.424, 8.431]], "N": [[7.557, 1.672, 5.304], [2.09, 8.851, 1.959], [9.686, 8.085, 6.402]], "O": [[10.541, 7.587, 1.462], [10.077, 1.404, 2.363], [6.953, 9.921, 10.547], [7.961, 4.201, 4.161], [1.549, 2.866, 2.23], [0.43, 7.212, 8.591], [5.466, 7.286, 9.379], [10.795, 2.479, 0.18], [4.36, 7.077, 1.193], [5.061, 1.427, 3.551], [2.865, 1.509, 5.896], [0.777, 0.102, 5.64], [7.118, 7.317, 7.052], [5.808, 2.11, 1.141], [0.393, 9.739, 7.882], [0.106, 7.727, 3.943], [8.916, 0.629, 9.8], [3.006, 8.169, 9.866], [7.907, 5.657, 9.226], [8.694, 10.039, 1.564], [5.283, 0.197, 6.201], [7.39, 4.0, 6.634], [7.522, 9.744, 6.025], [9.593, 3.524, 9.013], [5.042, 2.863, 6.146], [0.739, 4.368, 7.117], [3.168, 4.89, 3.168], [9.813, 3.225, 5.958], [4.235, 1.258, 8.236], [0.628, 5.267, 2.239], [5.601, 5.254, 5.156], [3.528, 7.214, 4.821], [8.882, 10.669, 4.114], [4.811, 9.691, 8.531], [5.356, 5.08, 7.791], [3.065, 9.695, 5.746], [6.274, 10.509, 2.127], [3.257, 3.526, 7.795], [3.686, 7.68, 7.406], [1.387, 7.789, 6.284], [1.121, 3.981, 4.5], [1.404, 0.524, 1.167], [0.001, 9.958, 2.801], [4.978, 3.759, 9.956], [0.474, 1.525, 7.925], [10.205, 5.713, 5.295], [2.421, 0.185, 3.611], [6.377, 5.281, 0.876], [5.84, 6.356, 3.105], [1.557, 6.528, 0.205], [8.325, 7.069, 4.258], [6.901, 7.963, 1.337], [8.013, 3.44, 10.786], [9.413, 0.405, 6.735], [6.769, 0.478, 8.381], [9.966, 5.405, 0.02], [3.066, 5.569, 9.194], [3.903, 0.127, 1.495], [8.338, 9.22, 8.47]], "Si": [[2.454, 10.567, 2.066], [1.686, 4.275, 3.003], [4.299, 8.215, 8.813], [0.497, 8.475, 2.547], [0.219, 8.202, 7.337], [2.945, 8.098, 6.008], [9.568, 10.8, 2.69], [0.146, 6.138, 0.973], [0.124, 4.43, 5.646], [0.068, 0.21, 7.094], [7.184, 9.567, 1.195], [0.526, 1.833, 1.492], [8.849, 4.678, 9.998], [5.255, 0.887, 2.044], [8.332, 0.177, 5.556], [2.323, 0.118, 5.195], [4.099, 4.451, 8.846], [5.831, 4.297, 6.432], [5.885, 6.691, 1.459], [7.789, 10.512, 9.302], [8.134, 8.569, 6.979], [9.799, 7.224, 4.904], [3.722, 2.196, 7.051], [5.311, 0.112, 7.798], [8.217, 3.215, 5.41]]}}, "structure_relaxed_by_dft": {"cubic_cell_side_angstrom": 10.888, "positions_angstrom": {"Al": [[9.296, 2.186, 10.28], [1.865, 6.759, 9.358], [4.295, 5.933, 3.967], [5.743, 1.416, 5.076], [2.871, 7.739, 0.742], [6.174, 3.596, 0.328], [7.169, 5.772, 4.151], [10.677, 3.07, 7.718], [6.586, 6.419, 8.418]], "N": [[7.533, 1.67, 5.302], [2.094, 8.832, 1.958], [9.669, 8.076, 6.388]], "O": [[10.517, 7.576, 1.472], [10.078, 1.407, 2.354], [6.942, 9.921, 10.54], [7.949, 4.199, 4.153], [1.567, 2.853, 2.21], [0.41, 7.194, 8.589], [5.462, 7.286, 9.374], [10.794, 2.477, 0.158], [4.357, 7.062, 1.182], [5.041, 1.44, 3.543], [2.853, 1.513, 5.881], [0.759, 0.11, 5.63], [7.097, 7.295, 7.025], [5.812, 2.099, 1.134], [0.391, 9.721, 7.877], [0.121, 7.709, 3.944], [8.918, 0.625, 9.773], [2.992, 8.156, 9.846], [7.893, 5.656, 9.209], [8.69, 10.023, 1.57], [5.265, 0.204, 6.198], [7.382, 3.996, 6.633], [7.498, 9.728, 6.008], [9.581, 3.529, 8.995], [5.032, 2.864, 6.139], [0.747, 4.363, 7.109], [3.171, 4.875, 3.166], [9.798, 3.213, 5.954], [4.22, 1.269, 8.232], [0.623, 5.249, 2.249], [5.593, 5.252, 5.148], [3.528, 7.207, 4.799], [8.882, 10.664, 4.117], [4.792, 9.69, 8.535], [5.345, 5.078, 7.786], [3.049, 9.686, 5.732], [6.267, 10.489, 2.143], [3.244, 3.534, 7.778], [3.702, 7.672, 7.383], [1.391, 7.767, 6.287], [1.118, 3.95, 4.49], [1.403, 0.51, 1.142], [0.015, 9.946, 2.81], [4.978, 3.751, 9.94], [0.48, 1.525, 7.921], [10.193, 5.698, 5.288], [2.405, 0.2, 3.595], [6.382, 5.27, 0.864], [5.833, 6.335, 3.093], [1.552, 6.521, 0.215], [8.314, 7.062, 4.24], [6.898, 7.951, 1.339], [8.0, 3.426, 10.765], [9.386, 0.405, 6.745], [6.76, 0.484, 8.369], [9.948, 5.393, 0.03], [3.059, 5.567, 9.192], [3.902, 0.12, 1.487], [8.312, 9.197, 8.455]], "Si": [[2.451, 10.544, 2.057], [1.69, 4.256, 2.998], [4.29, 8.206, 8.799], [0.507, 8.461, 2.551], [0.213, 8.184, 7.33], [2.945, 8.086, 5.992], [9.566, 10.787, 2.692], [0.143, 6.126, 0.985], [0.127, 4.417, 5.637], [0.061, 0.211, 7.093], [7.18, 9.554, 1.202], [0.539, 1.829, 1.471], [8.832, 4.676, 9.984], [5.248, 0.885, 2.042], [8.314, 0.181, 5.554], [2.305, 0.124, 5.179], [4.088, 4.446, 8.838], [5.822, 4.297, 6.426], [5.882, 6.678, 1.451], [7.781, 10.495, 9.287], [8.113, 8.551, 6.958], [9.787, 7.21, 4.895], [3.707, 2.201, 7.037], [5.295, 0.121, 7.797], [8.201, 3.207, 5.402]]}}, "run_times": ["melt and quench on the learned potential PET-MAD-S 1.6 (with VASP's single points, to correct its pressure), 6 runs (96 to 104 atoms): 5,359 to 6,690 s each on 4 vCPUs (AMD EPYC).", "r²SCAN+rVV10 relaxation in VASP, 6 runs (96 to 104 atoms): 336 to 793 s each on 16 vCPUs (AMD EPYC).", "r²SCAN response to a field in VASP, 4 runs (96 to 104 atoms): 1,276 to 1,580 s each on 16 vCPUs (AMD EPYC).", "r²SCAN response to a field in VASP (again, by damped steps, as the Born charges had missed their sum rule), 2 runs (101 atoms): 1,974 to 2,519 s each on 16 vCPUs (AMD EPYC).", "r²SCAN+rVV10 force constants in VASP, 4 runs (96 to 104 atoms): 388 to 665 s each on 16 vCPUs (AMD EPYC, Intel Xeon).", "r²SCAN+rVV10 elastic constants in VASP, 5 runs (96 to 104 atoms): 566 to 1,041 s each on 16 vCPUs (AMD EPYC, Intel Xeon).", "HSE06 levels in VASP, 4 runs (96 to 104 atoms): 95 to 304 s each on 16 vCPUs (AMD EPYC, Intel Xeon).", "r²SCAN optical spectrum in VASP, 4 runs (96 to 104 atoms): 477 to 867 s each on 16 vCPUs (AMD EPYC).", "r²SCAN+rVV10 elastic constants in VASP, with no result: 765 s on 16 vCPUs (AMD EPYC)."]}